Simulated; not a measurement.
{"formula": "HfCr6Ge6", "space_group": "Amm2", "property": "magnetic ground state among collinear orders", "method": {"name": "r²SCAN", "program": "dft", "known_error": "On metals of V to Ni other than oxides and halides in our tests, it told rightly whether a magnet has a net moment or is an antiferromagnet in 82 of 96, made strong magnets' net moments 14% too large on average, and gave moments to 13 of 22 that have no magnetic order. Its competing phases and elements may have used any of our builds. Put on one zero, their energies agreed within 0.13 meV per atom in nine of ten, but about one magnetic run in fifty ended in another state."}, "notes": ["The moments are spins alone, and a site's is that within a sphere whose radius is about 0.4 of its atom's shortest bond.", "A label such as Cr1 counts that element's sites, in the structure's order.", "The values with spin–orbit coupling rest on a further run, with no atom moved and the spins started along c. All the others leave it out.", "r²SCAN puts the magnetic metals Cr, Fe and Co too low in energy beside many of their compounds, so one that has been made can seem unstable, most of all where that element is among its competing phases.", "Plain r²SCAN's moments in the antiferromagnetic metals that we tested were about right where the measured ones are large, but 1 to 2 μB too high where those are about 2 μB or less. Plain r²SCAN also gives moments, small or large, to many metals that have no magnetic order."], "caution": "Some of these results are doubtful; see the notes after them.", "values": {"magnetic_order": "antiferromagnetic", "kind_of_order_is_decided_in_this_method": true, "net_moment_μB_per_formula_unit": 0.0, "site_moments_μB": {"Hf": [0.1, -0.1], "Cr1": [2.48, -2.48], "Cr2": [2.48, -2.48], "Ge3": [0.04, -0.04], "Ge1": [0.05, -0.05]}, "with_spin_orbit": {"sizes_of_spin_moments_μB": {"Cr": 2.48}}, "without_it_on_the_same_k_points": {"sizes_of_spin_moments_μB": {"Cr": 2.48}}, "list_of_orders": [{"order": "the ground state's order (spins opposed in 2/3 of the Cr–Cr pairs at 2.60 Å, none at 4.13 Å and 1/3 at 4.50 Å)", "energy_meV_per_magnetic_atom": -150}, {"order": "spins opposed in 2/3 of the Cr–Cr pairs at 2.60 Å, half at 4.13 Å and 1/3 at 4.50 Å", "energy_meV_per_magnetic_atom": -143}, {"order": "spins opposed in 2/3 of the Cr–Cr pairs at 2.60 Å, none at 4.13 Å and 2/3 at 4.50 Å", "energy_meV_per_magnetic_atom": -120}, {"order": "spins opposed in 2/3 of the Cr–Cr pairs at 2.60 Å, all at 4.13 Å and 2/3 at 4.50 Å", "energy_meV_per_magnetic_atom": -101}, {"order": "parallel spins (1.3 μB on Cr)", "energy_meV_per_magnetic_atom": 0}]}, "structure": {"cell": {"a": 8.253, "b": 9.136, "c": 5.152}, "sites": [["Hf", "2a", 0, 0, 0], ["Cr", "4c", 0.2487, 0, 0.486], ["Cr", "8f", 0.2501, 0.2435, 0.2668], ["Ge", "4c", 0.3408, 0, 0.984], ["Ge", "4d", 0, 0.1637, 0.5146], ["Ge", "4e", 0.5, 0.1618, 0.5175]], "relaxed_in": "r²SCAN", "starting_structure": "a calculated one, made by putting other elements into a structure from the Materials Project or the Crystallography Open Database and relaxing it with the learned potential PET-OMat"}, "ground_state": {"method": "r²SCAN", "program": "dft", "energy_above_hull_meV_per_atom": 14}, "notes_on_the_results": {"notes": ["By their coarse meshes of k-points, the list's energies can be several meV off.", "The crystal's relaxation began in space group P6/mmm with 13 atoms in the primitive cell, and didn't keep that symmetry.", "Spins are opposed in all of the Cr1–Cr2 pairs at 2.50 Å and in all of the Cr2–Cr2 pairs at 2.58 Å. The spins form (001) layers 1.1 to 1.4 Å apart, two up and two down. In the usual hexagonal axes of the undistorted crystal, they are (110) layers.", "This is the lowest state found from 29 collinear starts. The list's distances and energies, per Cr, are from rougher runs with fewer k-points, on one structure close to the final one. With the two compared states relaxed and with the full k-points, this state lies 175 meV per Cr below parallel spins. The list leaves out further states, from +22 up.", "By our own fit to the orders' energies, the couplings compete. So a non-collinear order, which this search leaves out, may be lower."]}}